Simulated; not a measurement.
{"formula": "Ba2LaHfO6", "space_group": "C2/m", "property": "orbital make-up of the electronic states", "method": {"name": "r²SCAN, with Löwdin's projections of the states", "program": "our DFT code", "known_error": "In our tests on 61 crystals, our DFT code and VASP agreed within 0.05 eV on a centre and 1 point on a share nine times in ten, but another choice of orbitals often changes a share by 10 to 60% of itself, and typically moves a centre by 0.1 eV, or by 0.3 for an early metal's d and 0.7 for a metal's p."}, "notes": ["Our DFT code projects the states on free atoms' orbitals, made orthogonal by Löwdin's method, and our own script averages over energy, so counts and shares are approximate.", "A shell's centre is the mean energy of the middle 80% of its filled states, over all its element's atoms, and its marks are the means around their 10% and 90% points. Its count includes its share of the bonds, so a formally empty shell has one too.", "What a shell has below the lowest energy that is counted, as in the 2s bands of N, O and F, is left out, so its count can be short.", "Energies are from the Fermi level, and states are counted down to −12 eV, or −17 for Ba 5p. A shell may have gaps between its marks, so its centre is a mean and needn't be a level. Weight in a distant band can pull a mark far out, and the centre too.", "Densities of states are of both spins, and are converged to about 5%, except beside narrow peaks and in dips. Those at the Fermi level are averaged over about 0.1 eV, so beside a steep edge they take in its tail.", "The rest of the states lies in shells that aren't named, such as most elements' outer s, or in no orbital, as between the atoms. Most metals' empty p shells aren't projected on, so their neighbours' counts and shares take in part of that weight.", "The empty d shell of Ba is projected on for the shares, and not for the counts.", "The d shells of Ba and La are wide enough to take in part of the neighbours' states, so their weight in the filled states and at the Fermi level can be too high.", "The f shell of La is empty in the free atom, so its count is mixed in from other states, and its weight in the filled states and at the Fermi level depends much on the projection.", "These states are calculated without spin–orbit coupling, which would split Ba 5p and Hf 5d.", "The remaining notes are on the crystal's structure and ground state.", "r²SCAN can give a metal moments that are too large, or that the real one lacks, and can choose the wrong order."], "caution": "The crystal's structure or ground state is in some doubt; see the notes after the results.", "values": {"filled_shells": {"Ba 5p": {"electrons_per_atom": 5.9, "centre_eV": -10.63, "lower_mark_eV": -10.8, "upper_mark_eV": -10.1}, "La 5d": {"electrons_per_atom": 1.3, "centre_eV": -2.05, "lower_mark_eV": -5.1, "upper_mark_eV": -0.8}, "La 4f": {"electrons_per_atom": 0.3, "centre_eV": -1.07, "lower_mark_eV": -2.4, "upper_mark_eV": -0.2}, "Hf 5d": {"electrons_per_atom": 1.8, "centre_eV": -2.37, "lower_mark_eV": -3.3, "upper_mark_eV": -1.7}, "O 2p": {"electrons_per_atom": 5.0, "centre_eV": -1.38, "lower_mark_eV": -2.7, "upper_mark_eV": -0.3}}, "states_at_the_fermi_level_per_eV_per_atom": 0.65, "mean_states_per_eV_per_atom_in_ranges_from_the_fermi_level": {"−1.5 to 0 eV": 1.25, "−0.3 to 0 eV": 0.88, "0 to 0.3 eV": 0.33, "0 to 1.5 eV": 0.066}, "shares_at_the_fermi_level_percent": {"O 2p": 91, "La 4f": 2, "Ba 5d": 2, "the rest": 6}, "states_at_the_fermi_level_per_eV_per_atom_of_its_element": {"Ba 5d": 0.049, "La 5d": 0.029, "La 4f": 0.1, "Hf 5d": 0.016, "O 2p": 0.98}}, "structure": {"cell": {"a": 10.648, "b": 6.147, "c": 6.223, "beta": 124.98}, "sites": [["Ba", "4i", 0.2476, 0, 0.7383], ["La", "2a", 0, 0, 0], ["Hf", "2d", 0, 0.5, 0.5], ["O", "4i", 0.2681, 0, 0.1888], ["O", "8j", 0.0453, 0.2629, 0.3139]], "relaxed_in": "r²SCAN", "starting_structure": "a calculated one from the Alexandria database"}, "ground_state": {"method": "r²SCAN", "program": "our DFT code", "energy_above_hull_meV_per_atom": 127, "magnetic_order": "ferromagnetic", "kind_of_order_is_decided_in_this_method": false}, "notes_on_the_results": {"notes": ["Within 1.5 eV of the Fermi level the density of states, per eV and atom and averaged over about 0.1 eV, is highest (1.56) at −0.55 eV. It stays above half of that from −2.88 to −0.12 eV, which reaches beyond those 1.5 eV. Within 1.5 eV of the Fermi level it is lowest (0.000) at the upper end of that range.", "The remaining notes are on the crystal's structure and ground state.", "The magnetic order is undecided, since the lowest states are too close to rank with confidence.", "The crystal's carriers and moments are those of holes in its anions' p bands. A functional without exact exchange spreads such holes too far, and so can a hybrid on the same symmetric structure. A real crystal would probably trap them, on single anions or in bonds between two, and not be a magnetic metal."]}, "run_times": {"this_property": ["Our DFT code, r²SCAN single point with density of states, 2 runs (10 atoms, 8×8×8 k-mesh, 15×15×15 k-mesh for the density of states, spin-polarised): 2.2 to 2.5 min each on 16 vCPUs (AMD EPYC).", "Of these, the runs added for the analysis of the shells (methods run: r²SCAN) used 40 vCPU-minutes.", "Of these, the runs added for the analysis of the Fermi level (methods run: r²SCAN) used 36 vCPU-minutes.", "A calculation may also rest on runs that weren't added for it."]}}